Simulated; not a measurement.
{"formula": "NaGaWO5", "space_group": "C2/c", "property": "refractive index and optical absorption", "method": {"name": "r²SCAN by independent particles, moved to HSE06's gap, without excitons, local fields, phonons or spin–orbit coupling", "program": "dft", "known_error": "In our tests on 54 crystals with direct gaps over 1.2 eV, it missed the refractive index measured below the gap by 3% on average, while Abbe numbers were about a quarter too high, and absorption near the edge was often only half the measured."}, "notes": ["If p, d or f levels of W form a band edge, spin–orbit coupling mixes them, which can brighten a weak or forbidden transition, though not one that parity forbids, and can shrink the spread between polarisations.", "The onsets share the error of HSE06's gap. In our tests on 25 oxides of early transition metals to which it gave 2 to 4 eV, HSE06 missed the measured gap, mostly an edge of absorption, by 0.4 eV on average, and was usually too wide.", "The remaining notes are on the crystal's structure and ground state.", "The gap in r²SCAN is typically 20 to 30% too narrow, by our tests."], "caution": "Some of these results are doubtful; see the notes after them.", "structure": {"cell": {"a": 6.8, "b": 8.988, "c": 7.375, "beta": 114.93}, "sites": [["Na", "4e", 0, 0.3269, 0.25], ["Ga", "4e", 0, 0.6867, 0.25], ["W", "4a", 0, 0, 0], ["O", "4e", 0, 0.06, 0.25], ["O", "8f", 0.0975, 0.1953, 0.6031], ["O", "8f", 0.2078, 0.4408, 0.9133]], "relaxed_in": "r²SCAN", "starting_structure": "a calculated one from the Alexandria database"}, "values": {"refractive_index_at_long_wavelengths": 2.04, "electronic_permittivity": 4.14, "refractive_index_at_589_nm": 2.11, "refractive_index_at_589_nm_by_polarisation": {"along b": 2.09, "perpendicular to the bc plane": 2.09, "along c": 2.14}, "birefringence_at_long_wavelengths": 0.037, "birefringence_at_589_nm": 0.05, "abbe_number": 20, "onset_of_direct_absorption_at_1_per_μm_eV": 4.32, "onset_above_band_gap_eV": 0.43, "onset_of_direct_absorption_at_10_per_μm_eV": 4.74, "direct_absorption_at_589_nm_per_μm": 0, "efficiency_of_an_ideal_solar_cell_0.5_μm_thick_by_direct_absorption_percent": 0.0}, "ground_state": {"method": "r²SCAN", "program": "dft", "energy_above_hull_meV_per_atom": 36, "magnetic_order": "none"}, "notes_on_the_results": {"notes": ["Every transition is moved up by 0.99 eV, which makes the least direct gap 3.89 eV, as in HSE06. That is also its band gap.", "The transition across r²SCAN's least direct gap, at Γ, is forbidden or nearly so: its Kane energy 2|p|²/m is under 0.01 eV. The first transition at that point whose mean Kane energy is 1 eV or more lies 1.43 eV higher.", "Direct absorption that is under 1 per μm, but can still matter in a thick piece, begins at the least direct gap of 3.89 eV.", "Some polarisation reaches 1 per μm at 4.28 eV, and at 4.42 eV all of them do, a spread of 0.15 eV. The first polarisation lies at 5° from c and the last at 12° from a, 83° apart.", "Up to 11 eV, the mean ε₂, smoothed by 0.1 eV, has peaks of 11 at 5.4 eV and 2.5 at 8.5 eV.", "Spin–orbit coupling, which is left out, narrows the least direct gap by 0.07 eV, and may move the onsets by as much."]}, "run_times": {"this_property": ["HSE06 single point with band energies (16 atoms, 48 k-points, bands at 3 k-points): 12 s on 16 vCPUs (AMD EPYC).", "r²SCAN single point with independent-particle optics (16 atoms, 100 k-points, 122 bands, k·p interpolation between the k-points): 1.9 min on 4 vCPUs (Intel Xeon).", "r²SCAN single point with independent-particle optics (16 atoms, 100 k-points, 1 k-point for the optics, 35 empty bands): 30 s on 4 vCPUs (Intel Xeon).", "Together these used 13 vCPU-minutes."]}}